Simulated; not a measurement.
{"formula": "Ba10Ge7O3", "space_group": "P-6m2", "property": "Bader charges", "method": {"name": "r²SCAN, with Bader's analysis of the density", "program": "our DFT code", "known_error": "In our tests on over 100 crystals, our DFT code's and VASP's mean charges of an element differed by 0.01 e in the median, and by about 0.3 e at most, in perchlorates, where our DFT code's match a calculation with all the electrons."}, "notes": ["Sites are numbered by element in the order of the structure's list, and are given only where an element's atoms differ by 0.05 e or more.", "A Bader charge is not an oxidation state: in a salt it's usually smaller, and in an alloy it also counts how the atoms share the space.", "Our own script averages the atoms' charges, and gives any maximum of the density on a bond between two like atoms of a non-metal or metalloid to those atoms.", "Electrons between the atoms, as in an electride, count as an atom's unless the density has a maximum there."], "structure": {"cell": {"a": 11.904, "c": 5.016}, "sites": [["Ba", "1a", 0, 0, 0], ["Ba", "3j", 0.2097, 0.7903, 0], ["Ba", "3j", 0.7884, 0.2116, 0], ["Ba", "3k", 0.4979, 0.5021, 0.5], ["Ge", "1d", "1/3", "2/3", 0.5], ["Ge", "6m", 0.2095, 0.0005, 0.5], ["O", "3j", 0.5315, 0.4685, 0]], "relaxed_in": "r²SCAN", "starting_structure": "a calculated one from the Materials Project"}, "values": {"mean_charges_e": {"Ba": 1.24, "Ge": -1.11, "O": -1.49}, "charges_of_unlike_sites_e": {"Ba1": 1.22, "Ba2": 1.24, "Ba3": 1.28, "Ba4": 1.22, "Ge1": -1.99, "Ge2": -0.96}, "mean_basin_volumes_Å3": {"Ba": 30.7, "Ge": 34.3, "O": 20.0}, "electrons_outside_the_atoms_per_formula_unit": 0.21}, "ground_state": {"method": "r²SCAN", "program": "our DFT code", "energy_above_hull_meV_per_atom": 46, "magnetic_order": "none"}, "notes_on_the_results": {"notes": ["The density has maxima away from the nuclei, whose 0.21 electrons per formula unit belong to no atom."]}, "run_times": {"this_property": ["Our DFT code, r²SCAN single point with Bader charges (20 atoms, 250 k-points): 36 s on 16 vCPUs (AMD EPYC)."]}}